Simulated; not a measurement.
{"material": "amorphous Sc₀.₇Ti₀.₃O₁.₆₅ on 4H-SiC", "family": "amorphous insulators on GaN and silicon carbide", "design": {"channel": "4H-SiC", "host": "Sc", "guest": "Ti", "share": 0.3, "nitrogen": 0}, "what": "one cell of amorphous Sc₀.₇Ti₀.₃O₁.₆₅", "formula": "Sc28Ti12O66", "method": "Quenched from the melt with the learned potential PET-MAD, which also gave the vibrations, and relaxed with its cell in r²SCAN (our DFT code). The gap with vibrations is from one snapshot, so its difference from the gap at rest is noisy. A gap is at Γ. It passes over one filled level for every 20 anions, and up to as many empty ones that are spread over fewer than ten atoms. The optical permittivity is from r²SCAN in VASP.", "check_against_measurements": {"summary": "Barriers for holes were compared with 18 photoemission values from three groups, mostly of simple oxides on GaN. A change of insulator within one group's values was 0.63 eV off, against 1.03 eV for predicting no change, but among the metal oxides alone it was hardly better than predicting no change. Barriers for electrons failed the same check (1.6 eV off, no better than no change), and oxynitrides, the interface's own dipole and the other properties are unchecked.", "properties": {"barrier for holes": {"bar": "missed, with an error in a change of 0.63 eV, where 0.5 was allowed and predicting no change gives 1.03", "least_change_taken_as_resolved": "0.65 eV"}}, "failed": {"barrier for electrons": "an error in a change of 1.63 eV, against a bar of 0.50 and 1.60 for predicting no change"}}, "known_limit": "Against 12 measured cases on GaN and SiC, ten of this method's conduction edges were within about 0.8 eV, as often high as low. MgO's was about 3 eV too low, and that of an oxide of Al and Ti 1.5 eV too high. So a change in the barrier for electrons between insulators was no better than predicting none.", "caveats": ["By our own rule, a cell is partly crystallised if its cations' strongest Bragg peak is over half a perfect crystal's. Glassy ones have 0.15 to 0.4 of it, and some lie between.", "The hybrid's gaps of these glasses can miss those of real films by about 2 eV either way. Silica's is 9.9 eV against a measured 8.9 (Afanas'ev and Stesmans, 2000), and MgO's barriers on GaN are 2.3 eV for holes and 0.1 for electrons, against a measured 1.2 and 2.8 (Supardan and colleagues, 2019)."], "quench_ps": 14.4, "partly_crystallised": false, "density_g_cm3": 3.625, "optical_permittivity_zz": 4.324, "gap_ev": {"r2scan": 3.679, "hse06": 4.852, "dielectric_dependent_pbe0": 5.441, "dielectric_dependent_pbe0_with_vibrations": 4.845}, "cations": {"Sc": {"anions_around": 5.964, "median_bond_angstrom": 2.115}, "Ti": {"anions_around": 5.333, "median_bond_angstrom": 1.916}}, "largest_force_left_ev_angstrom": 0.035, "structure_from_learned_potential": {"lattice_angstrom": [[11.164, 0.0, 0.0], [0.0, 11.164, 0.0], [0.0, 0.0, 11.164]], "sites_fractional": [["O", 0.6456, 0.5676, 0.4237], ["O", 0.5173, 0.8631, 0.1087], ["O", 0.1225, 0.7564, 0.1977], ["O", 0.4914, 0.7982, 0.5748], ["O", 0.4659, 0.096, 0.1998], ["O", 0.2394, 0.9214, 0.5901], ["Ti", 0.5787, 0.1823, 0.1129], ["Ti", 0.2781, 0.6903, 0.2264], ["Sc", 0.1546, 0.5446, 0.4885], ["O", 0.9398, 0.4477, 0.0368], ["Sc", 0.2741, 0.3496, 0.9198], ["O", 0.2054, 0.365, 0.4608], ["O", 0.95, 0.3823, 0.3416], ["Ti", 0.9243, 0.9969, 0.9018], ["Ti", 0.9448, 0.7037, 0.8737], ["O", 0.3681, 0.2717, 0.0709], ["Sc", 0.412, 0.2028, 0.7172], ["Ti", 0.2975, 0.1573, 0.1678], ["O", 0.8113, 0.6999, 0.9561], ["O", 0.9895, 0.9193, 0.0282], ["Sc", 0.8044, 0.9281, 0.6634], ["Sc", 0.7863, 0.5429, 0.0779], ["Sc", 0.4899, 0.6983, 0.0533], ["O", 0.4175, 0.5812, 0.1863], ["O", 0.7615, 0.9845, 0.8485], ["O", 0.6196, 0.8313, 0.3358], ["Sc", 0.6267, 0.4453, 0.5563], ["O", 0.9038, 0.9248, 0.3041], ["O", 0.1107, 0.473, 0.6526], ["O", 0.9046, 0.6288, 0.2014], ["Sc", 0.1611, 0.8418, 0.0275], ["O", 0.1869, 0.9139, 0.8619], ["O", 0.1249, 0.9548, 0.3788], ["O", 0.1463, 0.7195, 0.4527], ["Ti", 0.9738, 0.0347, 0.4214], ["O", 0.3111, 0.7479, 0.0741], ["Sc", 0.7558, 0.7842, 0.2326], ["O", 0.0267, 0.0674, 0.7919], ["O", 0.111, 0.2708, 0.8992], ["Sc", 0.0685, 0.5597, 0.1077], ["O", 0.3575, 0.7882, 0.3304], ["O", 0.5725, 0.7566, 0.9013], ["O", 0.7815, 0.4164, 0.6422], ["Ti", 0.8155, 0.252, 0.5839], ["Sc", 0.6354, 0.9113, 0.9804], ["Sc", 0.6774, 0.6544, 0.7994], ["Sc", 0.8812, 0.0358, 0.1575], ["O", 0.4219, 0.9972, 0.4465], ["O", 0.2132, 0.4761, 0.0354], ["O", 0.7433, 0.7586, 0.6665], ["Ti", 0.522, 0.9585, 0.574], ["O", 0.9571, 0.9423, 0.5624], ["Sc", 0.5739, 0.5039, 0.2641], ["Sc", 0.1525, 0.2935, 0.6285], ["O", 0.2927, 0.3568, 0.7371], ["O", 0.7691, 0.2652, 0.8823], ["O", 0.7066, 0.3101, 0.4589], ["O", 0.8293, 0.7244, 0.3957], ["O", 0.6882, 0.5103, 0.9194], ["O", 0.7591, 0.1326, 0.6777], ["O", 0.0739, 0.6824, 0.9695], ["O", 0.9148, 0.5809, 0.7722], ["Sc", 0.6704, 0.7488, 0.4951], ["Sc", 0.9426, 0.2989, 0.9409], ["O", 0.9188, 0.1307, 0.0027], ["O", 0.1849, 0.2857, 0.1944], ["O", 0.5228, 0.0553, 0.7061], ["O", 0.9599, 0.5538, 0.5034], ["Ti", 0.6759, 0.1543, 0.8232], ["O", 0.2835, 0.1508, 0.3405], ["Sc", 0.1776, 0.0932, 0.9128], ["Ti", 0.2377, 0.0454, 0.4671], ["O", 0.0952, 0.1462, 0.491], ["Ti", 0.945, 0.4798, 0.6458], ["O", 0.9676, 0.3, 0.6415], ["O", 0.6477, 0.643, 0.153], ["O", 0.5693, 0.5559, 0.6908], ["O", 0.3133, 0.6011, 0.5722], ["Sc", 0.3165, 0.7714, 0.5123], ["O", 0.193, 0.5451, 0.2695], ["O", 0.5959, 0.0965, 0.9738], ["Sc", 0.0881, 0.2698, 0.3394], ["O", 0.9675, 0.1492, 0.2701], ["Sc", 0.3093, 0.4258, 0.1794], ["O", 0.4654, 0.3626, 0.5778], ["O", 0.3225, 0.1638, 0.8608], ["O", 0.4464, 0.3758, 0.3058], ["O", 0.2219, 0.0398, 0.085], ["O", 0.8593, 0.1524, 0.461], ["Sc", 0.481, 0.9192, 0.277], ["Sc", 0.8469, 0.542, 0.3552], ["Sc", 0.0971, 0.9239, 0.7037], ["Sc", 0.8097, 0.2697, 0.3117], ["O", 0.9493, 0.8483, 0.7881], ["Sc", 0.3981, 0.4983, 0.693], ["O", 0.4347, 0.4713, 0.8929], ["O", 0.5878, 0.3454, 0.0722], ["O", 0.6777, 0.9415, 0.5363], ["O", 0.7215, 0.1586, 0.1895], ["O", 0.2996, 0.1709, 0.579], ["Ti", 0.5765, 0.3964, 0.9163], ["Sc", 0.3702, 0.2908, 0.441], ["O", 0.7427, 0.4369, 0.2355], ["Sc", 0.0209, 0.7856, 0.3465], ["O", 0.5608, 0.2779, 0.7966], ["O", 0.7579, 0.9138, 0.1061]]}, "structure_after_r2scan": {"lattice_angstrom": [[11.387, 0.305, 0.06], [0.305, 11.08, -0.471], [0.06, -0.471, 10.519]], "sites_fractional": [["O", 0.6303, 0.5702, 0.4197], ["O", 0.5109, 0.8719, 0.0814], ["O", 0.1324, 0.7475, 0.1908], ["O", 0.4797, 0.8084, 0.5521], ["O", 0.4688, 0.1099, 0.199], ["O", 0.2548, 0.9304, 0.5785], ["Ti", 0.5773, 0.1954, 0.1184], ["Ti", 0.2943, 0.7027, 0.215], ["Sc", 0.1509, 0.5472, 0.4955], ["O", 0.9597, 0.4326, 0.0259], ["Sc", 0.2345, 0.3435, 0.9798], ["O", 0.2299, 0.3752, 0.3911], ["O", 0.9535, 0.3635, 0.3892], ["Ti", 0.9224, 0.9904, 0.8576], ["Ti", 0.9485, 0.7302, 0.9193], ["O", 0.3706, 0.298, 0.1118], ["Sc", 0.3844, 0.213, 0.7531], ["Ti", 0.2976, 0.1475, 0.1361], ["O", 0.8895, 0.6786, 0.0764], ["O", 0.9815, 0.8937, 0.9973], ["Sc", 0.8085, 0.8864, 0.6297], ["Sc", 0.8, 0.5236, 0.0574], ["Sc", 0.5038, 0.6901, 0.0292], ["O", 0.4376, 0.5874, 0.1881], ["O", 0.7637, 0.0015, 0.8006], ["O", 0.616, 0.844, 0.3113], ["Sc", 0.5814, 0.4264, 0.5166], ["O", 0.9045, 0.916, 0.2774], ["O", 0.1014, 0.4386, 0.6406], ["O", 0.0189, 0.5871, 0.3094], ["Sc", 0.1774, 0.8332, 0.0108], ["O", 0.1766, 0.8993, 0.8367], ["O", 0.121, 0.9519, 0.374], ["O", 0.1322, 0.7421, 0.5143], ["Ti", 0.9707, 0.0342, 0.4066], ["O", 0.3247, 0.7387, 0.0473], ["Sc", 0.7598, 0.7898, 0.2062], ["O", 0.0209, 0.0495, 0.7471], ["O", 0.1058, 0.2544, 0.8586], ["Sc", 0.0585, 0.5783, 0.1215], ["O", 0.3481, 0.8275, 0.3175], ["O", 0.6135, 0.7408, 0.8823], ["O", 0.7933, 0.4669, 0.6004], ["Ti", 0.806, 0.2772, 0.5787], ["Sc", 0.6224, 0.9134, 0.9521], ["Sc", 0.6905, 0.6154, 0.754], ["Sc", 0.8795, 0.0246, 0.1336], ["O", 0.43, 0.0503, 0.4484], ["O", 0.2153, 0.4951, 0.1088], ["O", 0.735, 0.7329, 0.6289], ["Ti", 0.5098, 0.9717, 0.5748], ["O", 0.9539, 0.9058, 0.524], ["Sc", 0.5937, 0.5089, 0.2439], ["Sc", 0.1104, 0.265, 0.6646], ["O", 0.2967, 0.3744, 0.8086], ["O", 0.76, 0.244, 0.9046], ["O", 0.7124, 0.3133, 0.435], ["O", 0.8196, 0.7188, 0.3694], ["O", 0.7093, 0.4867, 0.896], ["O", 0.6865, 0.2253, 0.6609], ["O", 0.0897, 0.6707, 0.9394], ["O", 0.884, 0.6033, 0.8107], ["Sc", 0.6435, 0.748, 0.4665], ["Sc", 0.9355, 0.2864, 0.9075], ["O", 0.9537, 0.1167, 0.984], ["O", 0.1569, 0.2418, 0.1292], ["O", 0.5066, 0.0609, 0.7272], ["O", 0.9699, 0.5953, 0.5506], ["Ti", 0.6608, 0.1598, 0.8145], ["O", 0.2627, 0.1409, 0.3158], ["Sc", 0.1558, 0.0776, 0.9112], ["Ti", 0.231, 0.0442, 0.4633], ["O", 0.0865, 0.1539, 0.4856], ["Ti", 0.9401, 0.4984, 0.6724], ["O", 0.9275, 0.3159, 0.708], ["O", 0.6585, 0.6371, 0.1314], ["O", 0.5542, 0.5357, 0.6759], ["O", 0.2976, 0.6002, 0.6072], ["Sc", 0.3158, 0.7474, 0.5025], ["O", 0.2724, 0.6088, 0.3566], ["O", 0.5866, 0.1011, 0.9708], ["Sc", 0.0985, 0.2584, 0.3204], ["O", 0.959, 0.1422, 0.2649], ["Sc", 0.3324, 0.4469, 0.2473], ["O", 0.4406, 0.3407, 0.598], ["O", 0.3073, 0.159, 0.9196], ["O", 0.4785, 0.3842, 0.3501], ["O", 0.2243, 0.0055, 0.0732], ["O", 0.8609, 0.134, 0.501], ["Sc", 0.4772, 0.9371, 0.263], ["Sc", 0.8635, 0.5406, 0.3998], ["Sc", 0.098, 0.8767, 0.6609], ["Sc", 0.8217, 0.2819, 0.2896], ["O", 0.9407, 0.8308, 0.7672], ["Sc", 0.3871, 0.4976, 0.7221], ["O", 0.4632, 0.5321, 0.915], ["O", 0.5945, 0.367, 0.0944], ["O", 0.6637, 0.9452, 0.5416], ["O", 0.7238, 0.1596, 0.1792], ["O", 0.2721, 0.1822, 0.5981], ["Ti", 0.5744, 0.4153, 0.9311], ["Sc", 0.3734, 0.2602, 0.4428], ["O", 0.7823, 0.4518, 0.2312], ["Sc", 0.0158, 0.7741, 0.3653], ["O", 0.5309, 0.2843, 0.8355], ["O", 0.7567, 0.9104, 0.066]]}, "run_times": ["r²SCAN and HSE06 on the channel's crystal in our DFT code (8 atoms): 8 s on 16 vCPUs (Intel Xeon).", "melt, quench and vibrations of the glass with PET-MAD, 6 runs (106 atoms): 1,505 to 1,633 s each on 4 vCPUs (AMD EPYC).", "r²SCAN relaxation of the glass in our DFT code, 6 runs (106 atoms): 183 to 1,069 s each on 16 vCPUs (Intel Xeon).", "levels of the glass in our DFT code, once with HSE06 and twice with dielectric-dependent PBE0, 6 runs (106 atoms): 394 to 716 s each on 16 vCPUs (Intel Xeon).", "melt and quench of the insulator on the channel with PET-MAD, 10 runs (278 atoms): 674 to 1,589 s each on 16 vCPUs (AMD EPYC, Intel Xeon).", "r²SCAN relaxation of the stack in our DFT code, 10 runs (374 atoms): 216 to 504 s each on 16 vCPUs (Intel Xeon)."]}